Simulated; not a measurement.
{"formula": "V3MoB4", "space_group": "Pmm2", "property": "electric field gradients and quadrupole couplings", "method": {"name": "r²SCAN", "program": "dft", "known_error": "In our tests on 74 crystals, 83 quadrupole couplings of various elements lay typically 10% from the measured ones, and within 25% four times in five, though small ones can be far off."}, "notes": ["The gradients are for atoms at rest. Vzz is the tensor's principal value of largest size. A coupling is the size of eQVzz/h, for the isotope's tabulated quadrupole moment Q (Stone, IAEA, INDC(NDS)-0833, 2021). A site's number counts its element's sites in the structure's order."], "caution": "Some of these results are doubtful; see the notes after them.", "structure": {"cell": {"a": 2.993, "b": 3.07, "c": 8.113}, "sites": [["V", "1a", 0, 0, 0], ["V", "1b", 0, 0.5, 0.4912], ["V", "1c", 0.5, 0, 0.2877], ["Mo", "1d", 0.5, 0.5, 0.7905], ["B", "1a", 0, 0, 0.6964], ["B", "1b", 0, 0.5, 0.2067], ["B", "1c", 0.5, 0, 0.5712], ["B", "1d", 0.5, 0.5, 0.0833]], "relaxed_in": "r²SCAN", "starting_structure": "a guess, made by putting other elements into another crystal's structure, and relaxing or resizing it with learned potentials"}, "values": {"sites": {"V1": {"Vzz_1e21_V_per_m2": 0.43, "asymmetry": 0.73, "isotope": "51V", "quadrupole_coupling_size_MHz": 0.545, "highest_NQR_line_MHz": 0.11}, "V2": {"Vzz_1e21_V_per_m2": -1.34, "asymmetry": 0.02, "isotope": "51V", "quadrupole_coupling_size_MHz": 1.68, "highest_NQR_line_MHz": 0.361}, "V3": {"Vzz_1e21_V_per_m2": -1.75, "asymmetry": 0.22, "isotope": "51V", "quadrupole_coupling_size_MHz": 2.2, "highest_NQR_line_MHz": 0.47}, "Mo": {"Vzz_1e21_V_per_m2": 2.46, "asymmetry": 0.37, "isotope": "95Mo", "quadrupole_coupling_size_MHz": 1.31, "highest_NQR_line_MHz": 0.382}, "B1": {"Vzz_1e21_V_per_m2": -0.18, "asymmetry": 0.6, "Vzz_axis": "along b", "isotope": "11B", "quadrupole_coupling_size_MHz": 0.179, "highest_NQR_line_MHz": 0.094}, "B2": {"Vzz_1e21_V_per_m2": 0.12, "asymmetry": 0.36, "Vzz_axis": "along a", "isotope": "11B", "quadrupole_coupling_size_MHz": 0.118, "highest_NQR_line_MHz": 0.061}, "B3": {"Vzz_1e21_V_per_m2": 0.08, "asymmetry": 0.74, "Vzz_axis": "along a", "isotope": "11B", "quadrupole_coupling_size_MHz": 0.082, "highest_NQR_line_MHz": 0.045}, "B4": {"Vzz_1e21_V_per_m2": 0.13, "asymmetry": 0.37, "Vzz_axis": "along a", "isotope": "11B", "quadrupole_coupling_size_MHz": 0.123, "highest_NQR_line_MHz": 0.063}}}, "ground_state": {"method": "r²SCAN", "program": "dft", "energy_above_hull_meV_per_atom": 0, "magnetic_order": "none"}, "notes_on_the_results": {"notes": ["By Löwdin's projections, B1's p orbital along the axis of Vzz holds 0.92 electrons, and the two across it 0.87 each on average; B2's p orbital along the axis of Vzz holds 0.85 electrons, and the two across it 0.95 each on average; B4's p orbital along the axis of Vzz holds 0.85 electrons, and the two across it 0.94 each on average. These counts move charge from anions to cations, so they compare only between sites with like neighbours, and to about 0.03 electron. In our tests an imbalance of under 0.2 electron followed the gradient poorly.", "At V1, V2, V3 and Mo, a coarser mesh of k-points may change the gradient by up to a quarter, or by 0.04 × 10²¹ V/m² where it is small."]}, "run_times": {"this_property": ["r²SCAN single point with electric field gradients, 2 runs (8 atoms): 14 s (2,496 k-points) and 24 s (5,054 k-points) on 16 vCPUs (AMD EPYC).", "r²SCAN single point (8 atoms, 1,170 k-points): 26 s on 4 vCPUs (AMD EPYC).", "Together these used 12 vCPU-minutes."]}}